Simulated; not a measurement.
{"formula": "MgIn2O4", "space_group": "Cm", "property": "spin–orbit splittings at the band edges", "method": {"name": "r²SCAN with spin–orbit coupling", "program": "dft", "known_error": "In our tests on 11 semiconductors with no atom heavier than tellurium, r²SCAN's split-off energies were typically 5% under the measured ones (in Carrier and Wei, arXiv:cond-mat/0403409), while its gaps are usually too narrow, and its spin splittings have had only one test against measurement (Sakano et al., arXiv:1205.3005)."}, "notes": ["The bands, and so the gap, were made self-consistent with spin–orbit coupling, with no atom moved.", "The remaining notes are on the crystal's structure and ground state.", "The gap of an oxide of Zn, Cd, In or tetravalent Sn in r²SCAN is often half the real one."], "values": {"r²SCAN_gap_without_the_coupling_eV": 1.96, "r²SCAN_gap_with_the_coupling_eV": 1.96, "valence_top_at": "Γ", "conduction_bottom_at": "Γ", "valence_spin_splitting_meV": 0, "valence_spin_splitting_coefficient_α_eV_Å": "under 0.05", "conduction_spin_splitting_meV": 0, "conduction_spin_splitting_coefficient_α_eV_Å": "under 0.05"}, "structure": {"cell": {"a": 10.82, "b": 6.356, "c": 25.833, "beta": 98.26}, "sites": [["Mg", "2a", 0, 0, 0], ["Mg", "2a", 0.002, 0, 0.4984], ["Mg", "2a", 0.0722, 0, 0.7251], ["Mg", "2a", 0.1995, 0, 0.5983], ["Mg", "2a", 0.2004, 0, 0.0998], ["Mg", "2a", 0.4008, 0, 0.1996], ["Mg", "2a", 0.6013, 0, 0.2993], ["Mg", "2a", 0.5995, 0, 0.8013], ["Mg", "2a", 0.8017, 0, 0.399], ["Mg", "2a", 0.7997, 0, 0.9007], ["In", "2a", 0.1275, 0, 0.8735], ["In", "2a", 0.2729, 0, 0.3254], ["In", "2a", 0.3309, 0, 0.4736], ["In", "2a", 0.4019, 0, 0.7017], ["In", "2a", 0.4711, 0, 0.9265], ["In", "2a", 0.5287, 0, 0.0736], ["In", "2a", 0.6737, 0, 0.5247], ["In", "2a", 0.7327, 0, 0.6757], ["In", "2a", 0.8719, 0, 0.1257], ["In", "2a", 0.9296, 0, 0.2732], ["In", "4b", 0.0518, 0.25, 0.399], ["In", "4b", 0.1508, 0.2501, 0.1995], ["In", "4b", 0.2497, 0.2496, 1], ["In", "4b", 0.3491, 0.2505, 0.8009], ["In", "4b", 0.4545, 0.2544, 0.5988], ["O", "2a", 0.052, 0, 0.6454], ["O", "2a", 0.0634, 0, 0.1503], ["O", "2a", 0.1395, 0, 0.4487], ["O", "2a", 0.1483, 0, 0.9551], ["O", "2a", 0.2525, 0, 0.2443], ["O", "2a", 0.2565, 0, 0.7516], ["O", "2a", 0.3372, 0, 0.0496], ["O", "2a", 0.3528, 0, 0.5552], ["O", "2a", 0.451, 0, 0.8453], ["O", "2a", 0.4645, 0, 0.3498], ["O", "2a", 0.5421, 0, 0.6475], ["O", "2a", 0.5492, 0, 0.155], ["O", "2a", 0.6535, 0, 0.4437], ["O", "2a", 0.6625, 0, 0.9509], ["O", "2a", 0.7382, 0, 0.2491], ["O", "2a", 0.7463, 0, 0.7557], ["O", "2a", 0.8514, 0, 0.0447], ["O", "2a", 0.865, 0, 0.5488], ["O", "2a", 0.9357, 0, 0.8505], ["O", "2a", 0.9502, 0, 0.3545], ["O", "4b", 0.0055, 0.2743, 0.2482], ["O", "4b", 0.0986, 0.2253, 0.5499], ["O", "4b", 0.1045, 0.2256, 0.0487], ["O", "4b", 0.1974, 0.2742, 0.3508], ["O", "4b", 0.2041, 0.2753, 0.8495], ["O", "4b", 0.2965, 0.2259, 0.1513], ["O", "4b", 0.3042, 0.2287, 0.6462], ["O", "4b", 0.3957, 0.274, 0.9519], ["O", "4b", 0.4064, 0.2737, 0.4477], ["O", "4b", 0.4963, 0.2367, 0.7521]], "relaxed_in": "r²SCAN", "starting_structure": "a calculated one from the Materials Project"}, "ground_state": {"method": "r²SCAN", "program": "dft", "energy_above_hull_meV_per_atom": 35, "magnetic_order": "none"}, "notes_on_the_results": {"notes": ["Without the coupling, neither edge is a threefold level that lies clear of the other bands, so no split-off energy is given.", "Spins at the valence edge: the band's two branches lie within 1 meV of each other. Near Γ they have no splitting that is linear in k, or one with a coefficient under 0.05 eV Å.", "Spins at the conduction edge: the band's two branches lie within 1 meV of each other. Near Γ they have no splitting that is linear in k, or one with a coefficient under 0.05 eV Å."]}, "run_times": {"this_property": ["r²SCAN+SOC single point with band energies (70 atoms, 15 k-points, with a search for the band edges over many further k-points): 7.5 min on 16 vCPUs (AMD EPYC)."]}}